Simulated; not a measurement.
{"formula": "VRh5Pt6", "space_group": "Immm", "property": "magnetic ground state among collinear orders", "method": {"name": "r²SCAN", "program": "dft", "known_error": "On metals of V to Ni other than oxides and halides in our tests, it told rightly whether a magnet has a net moment or is an antiferromagnet in 82 of 96, made strong magnets' net moments 14% too large on average, and gave moments to 13 of 22 that have no magnetic order. Its competing phases and elements may have used any of our builds. Put on one zero, their energies agreed within 0.13 meV per atom in nine of ten, but about one magnetic run in fifty ended in another state."}, "notes": ["The moments are spins alone, and a site's is that within a sphere whose radius is about 0.4 of its atom's shortest bond.", "A label such as Rh1 counts that element's sites, in the structure's order.", "The values with spin–orbit coupling rest on a further run, with no atom moved and the spins started along c. All the others leave it out.", "Moments that are too large can reverse the polarisation's sign, as they do in iron.", "In our tests r²SCAN made most magnetic metals' net moments too large, a few by over half. A weak moment can be several times too large, and even a large one may not be real."], "caution": "Some of these results are doubtful; see the notes after them.", "values": {"magnetic_order": "ferrimagnetic", "kind_of_order_is_decided_in_this_method": false, "net_moment_μB_per_formula_unit": 0.54, "magnetisation_T": 0.036, "site_moments_μB": {"V": -0.49, "Rh1": 0.2, "Rh2": 0.09, "Rh3": 0.15, "Pt1": 0.07, "Pt2": 0.07}, "spin_polarisation_at_fermi_level_percent": -3, "with_spin_orbit": {"sizes_of_spin_moments_μB": {"V": 0.22}, "net_spin_moment_μB_per_formula_unit": 0.0}, "without_it_on_the_same_k_points": {"sizes_of_spin_moments_μB": {"V": 0.44}, "net_spin_moment_μB_per_formula_unit": 0.15}, "list_of_orders": [{"order": "the ground state's order (spins opposed in all of the Rh1–V pairs at 3.89 Å)", "energy_meV_per_magnetic_atom": 0}, {"order": "no moments", "energy_meV_per_magnetic_atom": 2.3}]}, "structure": {"cell": {"a": 3.846, "b": 7.771, "c": 11.571}, "sites": [["V", "2a", 0, 0, 0], ["Rh", "2d", 0.5, 0, 0.5], ["Rh", "4i", 0, 0, 0.3384], ["Rh", "4j", 0.5, 0, 0.161], ["Pt", "4h", 0, 0.2577, 0.5], ["Pt", "8l", 0, 0.2463, 0.1663]], "relaxed_in": "r²SCAN", "starting_structure": "a calculated one from the Alexandria database"}, "ground_state": {"method": "r²SCAN", "program": "dft", "energy_above_hull_meV_per_atom": 40}, "notes_on_the_results": {"notes": ["By their coarse meshes of k-points, the list's energies can be several meV off.", "The polarisation is averaged over about 0.1 eV, and is negative since it favours the minority spin.", "The magnetic order is undecided, since the lowest states are too close to rank with confidence. One of them has no moments, and the values are for another. The largest moments, on V, are outweighed by an opposed spin that is spread over the other atoms and between them. DFT often gives a metal weak moments that the real one lacks, so this one's may not be real.", "This is the lowest state found from nine collinear starts. The list's distances and energies, per V, are from rougher runs with fewer k-points, on the structure relaxed from parallel spins. Some spins of a parallel start turned over by themselves, so there is no relaxed parallel state to compare with.", "Its states at the Fermi level have no value with spin–orbit coupling, since the ground state and the further runs with it and without it don't all have the same net moment, which may or may not be the coupling's doing."]}}